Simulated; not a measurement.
{"film": "amorphous In–Ga–Zn oxide (In:Ga:Zn = 1:3:6)", "defect": "an oxygen vacancy", "method": "Plane-wave PAW DFT in VASP 6.6.1, with the potentials In_d, Ga_d_GW, Zn, O and H, at 450 eV, in a periodic amorphous cell of about 72 metal atoms, made self-consistent at the one k-point (¼, ¼, ¼). Each run begins with a rough one in PBEsol, which in a charged cell gives a BRMIX warning, as it starts from neutral atoms. Every run is a single point at a structure that r²SCAN relaxed in our DFT code, in a cell that a learned potential had quenched. A defect's structure is a minimum from a search about one site. It needn't be the lowest there, nor its charge the stable one. The cell has one defect for about 100 O, and a uniform background cancels any charge. Its O are matched to the perfect film's by the least movement, which also names any vacant site, and a distance from the defect is from the nearest of that site and its H. r²SCAN and LAK are meta-GGAs, and HSE06 is a screened hybrid. A shift is a core electron's binding energy, as XPS sees it, less its element's mean in the perfect cell. An initial-state shift has no hole, and is that of the depth of r²SCAN's 1s level, for the metals too. A shift with the hole comes from the cost in total energy of taking an electron from one atom's O 1s, In 3d, Ga 2p or Zn 2p shell and out of the cell, while the valence electrons relax, without spin, and the atoms and the other core electrons are held. That cost less the 1s level's depth is set against its mean over eight O, or two atoms of that metal, drawn at random from the perfect cell, and the difference is added to the initial-state shift. A defect's cell is aligned with the perfect one on the levels of the half of the atoms that lie furthest from the defect. The atoms described are any hydroxyl's O, the nearest metal to any H on metal and, where electrons are trapped, the nearby metal or pair of metals whose spheres gain most s electrons in r²SCAN. Beside an H, those must also match the metals that hold the electrons in our DFT code. If that leaves no O or no metal, the most changed one is added, which is that within 4 Å whose 1s level the defect moves most, up or down. In, Ga and Zn count as bonded to O within 2.65, 2.35 and 2.5 Å, and to H within 2.45, 2.2 and 2.25, and H to O within 1.3.", "film's_making": "The film is modelled by 8 cubic, periodic and stoichiometric cells of 154 atoms, with no surface and no hydrogen of their own. A learned potential cooled each from a melt, at 10 K/ps from 1,900 to 700 K, at no pressure. r²SCAN relaxed the cells to zero pressure, though a cube keeps a shear stress of about 1 GPa, and aged them: it put a vacancy (neutral, and +2) or a proton at each O, or a hydride beside each metal atom, relaxed, undid that and relaxed again, and kept any form that was over 0.04 eV lower with no O–O or metal–metal bond. A wider search can still find lower ones. A sputtered or ALD film isn't made so, and its structure may differ.", "known_errors": "An initial-state shift can have the wrong sign beside a defect: in our first 450 or so defects, r²SCAN's hole added 0.4 to 1.0 eV at a hydroxyl, and took 0.3 to 1.0 eV from a metal with trapped electrons, 0.2 ± 0.1 from a hydride's metal and 0.1 ± 0.2 from an O beside a vacancy. Beside a charged defect that was alone, with no free carriers, the shifts would be roughly 0.2 eV higher for each positive charge and lower for each negative one, which can be 100% of them, and that isn't added. The few drawn atoms leave the zero of the shifts with a hole unsure by about 0.04 eV, or 8% of a shift of 0.5 eV. In five defects' cells, a cutoff of 600 eV or four k-points moved r²SCAN's shifts by at most 0.01 eV, or 2% of their mean size. Between gases, such shifts were within about 5% of those of PySCF with all electrons, though each metal had only two or three gases. No larger cell was tried, and no second code has repeated a film.", "lab_check": "Against hydroxyls' measured O 1s shifts in eight crystalline hydroxides and oxyhydroxides, r²SCAN's were 14% (0.16 eV) off on average, mostly too small, which passes our bar of 25%. LAK's and HSE06's were 12% off. In amorphous InGaZnO₄, ZnGa₂O₄ and ZnAl₂O₄, seven separations of O 1s from a metal's line, less the same in that metal's own oxide, were 92% (0.23 eV) off in r²SCAN, which misses that bar, though the sources themselves scatter by 0.1 to 0.3 eV. The shifts of metal–metal bonds in GaSe and InSe had the right sign and were 33% too small, but are too few for a test. No shift at a vacancy or a hydride was checked.", "series": "XPS shifts: oxygen vacancies in amorphous In–Ga–Zn oxide (In:Ga:Zn = 1:3:6)", "cell": {"name": "cell 8, site 132", "atoms_with_no_defect": "In7 Ga21 Zn42 O84", "side_Å": 12.48, "film's_density_g/cm³": 5.44}, "charge": "+2", "metals_about_the_vacant_site_in_the_perfect_film": "GaZn3", "atoms_within_4_Å_of_the_defect_or_described_below,_by_their_numbers_in_this_cell,_xyz_in_Å": "the vacant site: 0.00 0.00 0.00; Zn 29: 0.45 1.94 -0.39; Zn 39: -2.37 -0.28 0.63; O 139: 2.46 -0.35 0.10; O 97: -1.64 -1.93 -0.21; O 135: -0.07 2.21 1.52; Zn 36: -0.97 -1.59 -2.04; Zn 48: 2.13 -0.70 -1.73; O 115: -0.97 2.08 -1.74; O 99: 1.59 1.15 -2.14; Ga 14: 2.14 -1.15 1.69; O 136: 0.59 -2.01 2.09; O 124: -2.01 -0.10 2.41; O 127: 0.91 -1.98 -2.52; O 117: -1.15 -0.13 -3.28; O 83: -3.38 0.34 -0.84; In 2: -0.46 -3.36 0.90; Ga 15: 0.98 1.67 2.93; Zn 32: -2.49 1.07 -2.40; O 107: 2.10 0.19 2.95; O 75: 2.16 3.00 -0.23; Zn 63: 0.12 1.48 -3.42", "about_this_form": ["The film doesn't go back once this defect is undone, so its changes include a lasting rearrangement."], "atoms": [{"line": "O 1s of atom 97", "is": "the most changed O within 4 Å", "neighbours_(and_how_many_O_each_metal_has)": "Ga at 1.93 Å (4 O), Zn at 1.97 Å (4 O), Zn at 1.99 Å (3 O), In at 2.16 Å (5 O)", "from_the_defect_Å": 2.54, "in_the_perfect_film": "Ga at 1.87 Å (4 O), Zn at 2.01 Å (4 O), Zn at 2.06 Å (4 O), In at 2.15 Å (5 O)", "moved_from_there_Å": 0.25, "initial-state_shift_in_r²SCAN_eV": 1.2, "of_which_the_change_from_the_perfect_film_eV": 0.52, "shift_with_the_hole_eV": {"r²SCAN": 1.16, "LAK": 1.18, "HSE06": 1.23}}, {"line": "Zn 2p of atom 39", "is": "the most changed metal within 4 Å", "neighbours": "O at 1.83, 1.89 and 1.99 Å; nearest metal Zn at 2.82 Å", "from_the_defect_Å": 2.47, "in_the_perfect_film": "O at 1.88, 1.97, 2.05 and 2.06 Å; nearest metal Zn at 2.75 Å", "moved_from_there_Å": 0.4, "initial-state_shift_in_r²SCAN_eV": 1.24, "of_which_the_change_from_the_perfect_film_eV": 0.96, "shift_with_the_hole_eV": {"r²SCAN": 1.07, "LAK": 1.1, "HSE06": 1.16}}], "other_atoms_within_4_Å": {"columns": "the atom (and its neighbours), its distance from the defect in Å, its initial-state shift in r²SCAN, and the change in that from the perfect film, in eV", "rows": ["Zn 29 (4 O) 2.03 0.67 0.57", "O 139 (GaZn2, was GaZn3) 2.49 0.06 0.00", "O 135 (InGaZn) 2.68 0.32 0.28", "Zn 36 (4 O) 2.76 0.71 0.33", "Zn 48 (4 O) 2.84 -0.06 0.24", "O 115 (Zn4) 2.88 0.02 0.19", "O 99 (GaZn3, was GaZn2) 2.90 0.16 0.40", "Ga 14 (4 O) 2.96 -0.29 -0.09", "O 136 (InGaZn) 2.96 -0.20 -0.11", "O 124 (Zn3) 3.14 0.10 0.27", "O 127 (GaZn3) 3.34 0.84 0.24", "O 117 (Zn4) 3.48 0.19 0.17", "O 83 (GaZn2) 3.50 0.51 0.32", "In 2 (5 O) 3.50 0.21 -0.17", "Ga 15 (4 O) 3.51 0.23 0.04", "Zn 32 (4 O) 3.62 0.15 0.09", "O 107 (InGa2) 3.62 -0.06 0.05", "O 75 (Ga2Zn2) 3.70 0.39 -0.33", "Zn 63 (4 O) 3.73 0.04 0.43"]}, "initial-state_shifts_in_r²SCAN_of_the_cell's_83_O": {"mean_change_from_the_perfect_film_of_the_12_within_4_Å_eV": 0.17, "greatest_eV": {"here": 1.24, "at_the_same_sites_in_the_perfect_film": 1.15}, "number_over_+0.8_eV": {"here": 7, "at_the_same_sites_in_the_perfect_film": 1}}, "rough_addition_to_the_shifts_beside_the_defect_if_it_were_alone,_with_no_background_or_free_carriers,_as_a_point_charge_in_the_film's_calculated_static_permittivity_eV": 0.46, "mean_seconds_for_one_hole_on_16_vCPUs,_with_the_last_two_starting_from_r²SCAN's_orbitals": {"the start in PBEsol": 208, "r²SCAN": 277, "LAK": 375, "HSE06": 2064}, "run_times": ["r²SCAN ground state, with core levels and field gradients, in VASP, 2 runs (153 to 154 atoms): 494 to 616 s each on 16 vCPUs (AMD EPYC).", "single points with a core hole in r²SCAN, then LAK, then HSE06, in VASP, 2 runs (153 atoms): 2,832 to 3,022 s each on 16 vCPUs (Intel Xeon).", "LAK ground state, with core levels and field gradients, in VASP (153 atoms): 811 s on 16 vCPUs (Intel Xeon).", "HSE06 ground state, with core levels and field gradients, in VASP (153 atoms): 3,381 s on 16 vCPUs (Intel Xeon)."]}